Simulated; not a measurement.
{"formula": "PdCu6Ag", "space_group": "P4/mmm", "property": "orbital make-up of the electronic states", "method": {"name": "r²SCAN, with Löwdin's projections of the states", "program": "our DFT code", "known_error": "In our tests on 61 crystals, our DFT code and VASP agreed within 0.05 eV on a centre and 1 point on a share nine times in ten, but another choice of orbitals often changes a share by 10 to 60% of itself, and typically moves a centre by 0.1 eV, or by 0.3 for an early metal's d and 0.7 for a metal's p."}, "notes": ["Our DFT code projects the states on free atoms' orbitals, made orthogonal by Löwdin's method, and our own script averages over energy, so counts and shares are approximate.", "A shell's centre is the mean energy of the middle 80% of its filled states, over all its element's atoms, and its marks are the means around their 10% and 90% points. Its count includes its share of the bonds, so a formally empty shell has one too.", "Energies are from the Fermi level, and states are counted down to −12 eV. A shell may have gaps between its marks, so its centre is a mean and needn't be a level. Weight in a distant band can pull a mark far out, and the centre too.", "Densities of states are of both spins, and are converged to about 5%, except beside narrow peaks and in dips. Those at the Fermi level are averaged over about 0.1 eV, so beside a steep edge they take in its tail."], "caution": "Some of these results are doubtful; see the notes after them.", "values": {"filled_shells": {"Pd 4d": {"electrons_per_atom": 9.5, "centre_eV": -3.1, "lower_mark_eV": -5.0, "upper_mark_eV": -1.1}, "Cu 3d": {"electrons_per_atom": 9.8, "centre_eV": -2.6, "lower_mark_eV": -4.2, "upper_mark_eV": -1.5}, "Ag 4d": {"electrons_per_atom": 9.8, "centre_eV": -5.41, "lower_mark_eV": -6.3, "upper_mark_eV": -2.9}}, "states_at_the_fermi_level_per_eV_per_atom": 0.24, "mean_states_per_eV_per_atom_in_ranges_from_the_fermi_level": {"−1.5 to 0 eV": 0.82, "−0.3 to 0 eV": 0.32, "0 to 0.3 eV": 0.21, "0 to 1.5 eV": 0.25}, "shares_at_the_fermi_level_percent": {"Cu 3d": 29, "Pd 4d": 7, "Ag 4d": 2, "the rest": 63}, "states_at_the_fermi_level_per_eV_per_atom_of_its_element": {"Pd 4d": 0.14, "Cu 3d": 0.093, "Ag 4d": 0.032}}, "structure": {"cell": {"a": 3.705, "c": 7.371}, "sites": [["Pd", "1a", 0, 0, 0], ["Cu", "1c", 0.5, 0.5, 0], ["Cu", "1d", 0.5, 0.5, 0.5], ["Cu", "4i", 0, 0.5, 0.2454], ["Ag", "1b", 0, 0, 0.5]], "relaxed_in": "r²SCAN", "starting_structure": "a calculated one from the Alexandria database"}, "ground_state": {"method": "r²SCAN", "program": "our DFT code", "energy_above_hull_meV_per_atom": 42, "magnetic_order": "none"}, "notes_on_the_results": {"notes": ["Within 1.5 eV of the Fermi level the density of states, per eV and atom and averaged over about 0.1 eV, is highest (2.77) at the lower end of that range. Within 1.5 eV of the Fermi level it is lowest (0.18) at +0.40 eV.", "The rest of the states lies in shells that aren't named, such as most elements' outer s, or in no orbital, as between the atoms. At the Fermi level it is so large that the named shells are a poor description. Most metals' empty p shells aren't projected on, so their neighbours' counts and shares take in part of that weight."]}, "run_times": {"this_property": ["Our DFT code, r²SCAN single point with density of states (8 atoms, 500 k-points, 2,916-point k-mesh for the density of states): 10 s on 16 vCPUs (AMD EPYC)."]}}